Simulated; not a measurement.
{"step": "CN* → C* + N*", "face": "θ-CuAl₂(101)", "about": "Part of a network of reactions for the thermal atomic layer deposition of CuAl2 on itself. The slab was cut from the crystal at rev-vdW-DF2's lattice (a = 6.044, c = 4.870 Å), and is 6.3 Å thick, with its lowest 42% of atoms held and Al and Cu outermost. In rev-vdW-DF2 its surface energy is 20% above that of the lowest face that was tried, (001), at chemical potentials midway between those of the film's equilibria with its two neighbouring solids. In rev-vdW-DF2's tests of this slab with Cl, CO and an adatom, a finer k-mesh than the energies' moved an energy of adsorption by up to 0.03 eV (2.5%), a wider cell (where the site was the same) by 0.01 eV (1.1%), and more held layers by 0.11 eV (10.4%), where the percentages are of those energies' mean size. By rev-vdW-DF2's static energies this ending would take up more Al even at the film's Al-poor limit, so a lone fragment here binds to a face that would probably be partly covered. The film is taken to be this form of the crystal, though it may grow in another, or be amorphous.", "method": "Plane-wave PAW DFT in our DFT code. rev-vdW-DF2 made the structures and vibrations, from starts that learned potentials proposed, and r²SCAN+rVV10, optB88-vdW and RPBE are single points on those structures. optB88-vdW is close kin to rev-vdW-DF2, so their agreement shows little, and RPBE has no dispersion, so it binds large fragments too weakly. A star marks what is adsorbed. Each fragment is alone in its cell on a clean face, where a film that grows is crowded and rough. Energies are electronic, with no zero-point energy unless they say so. The slab is Al48Cu24, with its lowest 30 atoms held, in a cell of 1.41 nm² by 20 Å, with a dipole correction. Its k-mesh is 2×2 shifted for structures and 3×3 shifted for energies, which are extrapolated from a Gaussian smearing of 0.2 eV. Each energy had a search for lower electronic states. rev-vdW-DF2's also tested for a magnet, and the other methods have spin only where it found one. Wavenumbers are with the slab held still, so by the reduced mass the stretch of a bond to one of its atoms is too low, by up to about half where that atom is much the lighter. Reactants and products are each at their lowest found, and apart, from runs that aren't among those timed here. Atoms count as bonded within 1.22 times the sum of their covalent radii plus 0.1 Å, and hollows of different stacking aren't told apart.", "search": "The learned potential PET-MAD began 18 scans and 40 guesses with the bonds half made, and refined the lowest, which it also tried at 24 other places. Another learned potential climbed from 32 copies of the lowest tops. DFT tried 4 of the lowest paths, and a lower one may exist. Moves between sites and conformers are taken to be faster than the step. One calculator jumped between all these structures, which is the likely cause of any warning on its trajectory's energy.", "known_errors": ["Against 15 barriers of small molecules on Ru, Rh, Ir and NiAl, derived from measurements (three are those of functionals that match molecular beams, one of them RPBE), the mean absolute error was 0.41 eV (46% of the mean size) in rev-vdW-DF2, 0.50 (55%) in r²SCAN+rVV10, 0.35 (39%) in optB88-vdW and 0.16 (18%) in RPBE. On average rev-vdW-DF2 put the 7 from the gas 0.56 eV (77%) too low, the 5 splittings on the surface 0.29 eV (31%) too low and the 3 recombinations 0.28 eV (22%) too high. In rev-vdW-DF2, 29 differences between them of over 0.2 eV (0.87 on average) were 58% off, and 86% had the right sign. So rev-vdW-DF2 missed our pass mark (0.2 eV and 25%, with differences under 50% off and 85% right in sign). RPBE met it. Trends between faces are barely tested. No measured case had a halogen, a precursor or a large ligand, or was on Mo or a silicide.", "A random 162 steps were searched again on PET-MAD alone, about three times as hard and from another seed. In rev-vdW-DF2 its top was over 0.1 eV lower (about 14% of a typical barrier) in 24, and that much higher in 11. Only 10 of the lower ones were converged saddles that lead to the products, and those were at most 0.5 eV lower.", "As a test of the program alone, VASP made r²SCAN+rVV10 single points on the same structures for 1099 steps of smaller fragments without spin. Its barriers differed from our DFT code's by a mean 0.004 eV (0.6% of their mean size), and by at most 0.03."], "outcome": "The top is a saddle that was converged on DFT's forces, with a negative curvature along its mode. DFT relaxations from its two sides gave the structures before and after it. Those could stop at 0.05 eV/Å, so either may be a shelf and no true minimum.", "top_above_the_reactants_eV": {"rev-vdW-DF2": 1.48, "r²SCAN+rVV10": 1.76, "optB88-vdW": 1.37, "RPBE": 1.95, "range": "0.58 eV, 35% of their mean size (0.39 eV without RPBE)"}, "reaction_energy_eV": {"rev-vdW-DF2": -0.63, "r²SCAN+rVV10": -0.46, "optB88-vdW": -0.78, "RPBE": -0.15, "range": "0.63 eV, 125% of their mean size (0.32 eV without RPBE)", "signs": "agree"}, "rates": {"about": "By transition-state theory, at kT/h over the highest in free energy of the top and the two sides, with no tunnelling, diffusion or count of equivalent paths. Where two fragments meet, a constant is per site, and is to be multiplied by both coverages. The adsorbate's atoms vibrate harmonically on a rigid slab, with imaginary modes and those under 50 cm⁻¹ raised to that, which understates the entropy of what is loosely bound.", "°C": [200, 300, 400], "forward": {"rev-vdW-DF2_zero_point_change_to_the_top_eV": -0.07, "rev-vdW-DF2_prefactor_over_the_top_at_300_°C_per_s": "2.0e+12", "log10_rate_constant_per_s": {"rev-vdW-DF2": [-2.7, -0.1, 1.8], "r²SCAN+rVV10": [-5.7, -2.5, -0.3], "optB88-vdW": [-1.5, 0.9, 2.6], "RPBE": [-7.7, -4.2, -1.7], "range": [6.2, 5.1, 4.3], "range_without_RPBE": [4.2, 3.4, 2.9]}}, "backward": {"rev-vdW-DF2_zero_point_change_to_the_top_eV": -0.04, "rev-vdW-DF2_prefactor_over_the_top_at_300_°C_per_s": "1.2e+13", "log10_rate_constant_per_s": {"rev-vdW-DF2": [-8.9, -5.0, -2.3], "r²SCAN+rVV10": [-10.1, -6.0, -3.1], "optB88-vdW": [-9.3, -5.4, -2.6], "RPBE": [-8.8, -5.0, -2.2], "range": [1.3, 1.0, 0.9], "range_without_RPBE": [1.2, 1.0, 0.8]}}}, "in_rev-vdW-DF2": {"apart": {"CN*": "C to 1 Al and 1 Cu; N to 1 Al", "C*": "C to 4 Al and 1 Cu", "N*": "N to 4 Al"}, "along_the_path": {"before": {"eV_against_the_top_on_the_structures_mesh": -1.01, "parting_C1–N2_Å": 1.38, "bonded": "C to 3 Al; N to 3 Al"}, "top": {"eV_against_the_top_on_the_structures_mesh": 0.0, "parting_C1–N2_Å": 2.17, "bonded": "C to 4 Al and 1 Cu; N to 4 Al"}, "after": {"eV_against_the_top_on_the_structures_mesh": -1.6, "parting_C1–N2_Å": 2.77, "bonded": "C to 3 Al and 2 Cu; N to 4 Al"}}, "at_the_top": {"bonds_to_the_slab_Å": {"C1–Cu(s)": [1.92], "C1–Al(s)": [2.09, 2.1, 2.38, 2.51], "N2–Al(s)": [1.86, 1.88, 1.94, 1.95]}, "bader_charge_e": -3.91, "bader_charges_e": {"C1": -1.63, "N2": -2.27}, "work_function_eV": {"clean": 4.6, "with_it": 4.61}, "d_band_centre_of_the_bonded_atoms_when_clean_eV": -3.3, "largest_move_of_a_slab_atom_Å": 1.09, "wavenumbers_cm-1": "49 267 354 461 510 610", "structure_Å": "C1 0.00 0.00 0.41; N2 -1.50 1.21 -0.59; Al(s) -0.45 0.58 -1.99; Al(s) 0.52 -1.78 -0.55; Cu(s) 1.74 0.57 -0.19; Al(s) -0.07 2.35 0.06; Al(s) -2.02 -0.52 0.14; Al(s) -2.89 2.43 -0.29"}}, "doubts": ["Some of these results are doubtful; see the notes after them."], "notes_on_the_results": {"doubts": ["C* moves an atom of the slab by 0.9 Å, so it doesn't simply lie on the face as that was cut.", "N* moves an atom of the slab by 0.82 Å, so it doesn't simply lie on the face as that was cut.", "On a rigid slab the saddle has no imaginary mode, so its lowest one is left out of the rates.", "The top moves an atom of the slab by 1.09 Å, so it doesn't simply lie on the face as that was cut."]}, "run_times": ["a search for a fragment's poses with the learned potential PET-MAD (74 atoms): 120 s on 16 vCPUs (AMD EPYC).", "a search for a step's saddles with the learned potential PET-MAD (74 atoms): 835 s on 16 vCPUs (Intel Xeon).", "rev-vdW-DF2 search for a saddle and its ends in our DFT code, with the learned potential PET-MAD choosing the steps, 2 runs (74 atoms): 494 to 842 s each on 16 vCPUs (AMD EPYC, Intel Xeon).", "rev-vdW-DF2 relaxation of a slab in our DFT code (72 atoms): 53 s on 16 vCPUs (Intel Xeon).", "rev-vdW-DF2 single point on a slab in our DFT code, with a search for lower electronic states, 3 runs (72 to 74 atoms): 13 to 301 s each on 16 vCPUs (AMD EPYC, Intel Xeon).", "r²SCAN+rVV10 single point on a slab in our DFT code, with a search for lower electronic states, 2 runs (72 to 74 atoms): 90 to 148 s each on 16 vCPUs (AMD EPYC, Intel Xeon).", "optB88-vdW single point on a slab in our DFT code, with a search for lower electronic states, 2 runs (72 to 74 atoms): 30 to 34 s each on 16 vCPUs (AMD EPYC).", "RPBE single point on a slab in our DFT code, with a search for lower electronic states, 2 runs (72 to 74 atoms): 50 s each on 16 vCPUs (Intel Xeon).", "searches for saddles and their ends with a learned potential, and not DFT (74 atoms): 41 s on one shared H100.", "rev-vdW-DF2 force constants of an adsorbate by finite differences in our DFT code (74 atoms): 244 s on 16 vCPUs (Intel Xeon)."]}